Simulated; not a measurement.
{"formula": "Ti3SBr7", "space_group": "P3m1", "property": "effective masses", "method": {"name": "r²SCAN+U+rVV10 without spin–orbit coupling or phonons, as the bare bands' conductivity masses, averaged over each edge's carriers at 300 K", "program": "The DFT code and BoltzTraP2 26.3.1"}, "notes": ["A carrier's mass is the harmonic mean over directions.", "The distance to the next band is the least at one k-point, among the states within 0.1 eV of the edge.", "A density-of-states mass is that of one band with both spins which would hold as many carriers.", "The moments are held in their order, which a real crystal may have lost at 300 K. Another order, even of nearly the same energy, can halve or double a heavy mass.", "These masses can depend strongly on the U, and with the same U two codes differed by a quarter in one of our tests. Real carriers in such a crystal may hop as small polarons, which are left out.", "The remaining notes are on the crystal's structure and ground state.", "In our tests on five chlorides and bromides, the gap in r²SCAN with a U was up to 1.5 eV too narrow.", "r²SCAN+U+rVV10 can choose the wrong magnetic order, or give one to a crystal that really has none.", "A U can give moments to a compound with one d electron that really has none, as it does the metal SrVO₃, and VO₂, whose ions really pair."], "caution": "Some of these results are doubtful; see the notes after them.", "values": {"electron_mass_mₑ": 2.8, "electron_masses_by_direction_mₑ": {"in the ab plane": 1.9, "along c": 22}, "electron_density_of_states_mass_mₑ": 2.3, "effective_density_of_conduction_states_at_300_K_per_cm3": 8.7e+19, "conduction_bottom_at": "A", "distance_to_the_next_conduction_band_of_its_spin_eV": 0.26, "distance_to_the_conduction_bottom_of_the_other_spin_eV": 0.72, "hole_mass_mₑ": 5.7, "hole_masses_by_direction_mₑ": {"in the ab plane": 5.5, "along c": 6.0}, "hole_density_of_states_mass_mₑ": 5.3, "effective_density_of_valence_states_at_300_K_per_cm3": 3e+20, "valence_top_at": "M", "distance_to_the_next_valence_band_of_its_spin_eV": 0.02, "distance_to_the_valence_top_of_the_other_spin_eV": 1.12}, "structure": {"cell": {"a": 7.426, "c": 6.135}, "sites": [["Ti", "3d", 0.1591, 0.8409, 0], ["S", "1a", 0, 0, 0.209], ["Br", "1b", "1/3", "2/3", 0.7489], ["Br", "3d", 0.4969, 0.5031, 0.2322], ["Br", "3d", 0.8367, 0.1633, 0.7461]], "relaxed_in": "r²SCAN+U+rVV10 (U = 1.4 eV on Ti)", "starting_structure": "a calculated one, made by putting other elements into a structure from the Materials Project or the Crystallography Open Database and relaxing it with the learned potential PET-OMat"}, "ground_state": {"method": "r²SCAN+U+rVV10", "program": "dft", "energy_above_hull_meV_per_atom": 15, "magnetic_order": "ferromagnetic", "kind_of_order_is_decided_in_this_method": false}, "notes_on_the_results": {"on_the_method": {"known_error": "We have no test on magnets or on bands as narrow as its holes', whose masses depend strongly on the functional and the U, and whose real carriers often hop as small polarons."}}, "run_times": {"this_property": ["r²SCAN+U+rVV10 single point with band energies, 5 runs (11 atoms, 150 k-points, spin-polarised): from 29 s (bands at 110 k-points) to 89 s (bands at 320 k-points) on 16 vCPUs (Intel Xeon), summing to 5.0 min.", "BoltzTraP2, band interpolation and Boltzmann transport (11 atoms, 6 bands, 487 irreducible k-points): 7 s on 4 vCPUs (AMD EPYC).", "Together these used 80 vCPU-minutes."]}}